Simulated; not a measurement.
{"formula": "La4MgSn12", "space_group": "Im-3m", "property": "optical response and colour of a metal", "method": {"name": "r²SCAN", "program": "dft", "known_error": "In our tests on 21 metals, its reflectance near 633 nm missed the measured one by 4 percentage points in the median, but by 19 to 28 in copper, TiN and AuAl₂, and in an earlier test by 38 in VN."}, "notes": ["The spectrum is that of independent particles, without local fields or spin–orbit coupling. The free electrons' damping isn't calculated, but taken as 0.1 eV. The transitions between bands are smeared by 0.1 eV, and their lifetimes, which would smooth peaks and dips, are left out.", "A reflectance is a flat surface's at normal incidence, and the colour is that of its mirror reflection in daylight. They and ε are means over polarisations. The film is free-standing and has that mean ε, and the sunlight is AM1.5G. The sphere is far smaller than the wavelength, and a value for a range is a mean over photon energy.", "r²SCAN misplaces the f levels of La, so the transitions from or to them are unreliable.", "The lowest plasmon is taken as the first energy at which ε₁ rises through zero with an ε₂ under 2, or under 5 if that zero is sharp. The strongest peak of energy loss can lie far higher. Over 8 eV ε₁ often grazes zero, so the plasmon can be many eV wide, and another zero could have counted. Its energy hasn't been tested against measurement.", "The remaining notes are on the crystal's structure and ground state.", "r²SCAN puts grey tin, the reference for Sn, about 0.1 eV per atom too far below white tin, the metal (against the real difference in Mehl et al., arXiv:2010.07168). So a metal's formation energy can be about 0.1 eV too high for each Sn atom, as our fit to measured intermetallics also finds, with a wide scatter. That changes its energy above the hull only where elemental Sn is a competing phase."], "values": {"unscreened_plasma_energy_of_free_electrons_eV": 4.16, "lowest_plasmon_eV": 13.16, "interband_onset_eV": null, "reflectance_percent": {"450 nm": 66, "550 nm": 65, "633 nm": 67, "650 nm": 68}, "permittivity_at_633_nm": {"ε1": -12, "ε2": 21}, "interband_ε2": {"0.5 eV": 208, "0.75 eV": 86, "1 eV": 50, "1.25 eV": 40, "1.5 eV": 28, "2 eV": 21, "3 eV": 13, "5 eV": 7.0}, "plasmonic_quality_−ε1/ε2_at_633_nm": 0.56, "colour_CIELAB": {"L*": 85, "a*": 1, "b*": 0, "C*": 1}, "sunlight_absorbed_by_an_opaque_piece_percent": 27, "daylight_through_a_10_nm_film_percent": 19, "absorption_of_a_small_sphere_in_water_um2_per_um3": {"400 to 700 nm": 13, "700 to 1350 nm": 3.1}, "mean_interband_ε2_from_800_to_2500_nm": 70}, "structure": {"cell": {"a": 9.782}, "sites": [["La", "8c", 0.25, 0.25, 0.25], ["Mg", "2a", 0, 0, 0], ["Sn", "12d", 0.25, 0, 0.5], ["Sn", "12e", 0.292, 0, 0]], "relaxed_in": "r²SCAN", "starting_structure": "a calculated one from the Alexandria database"}, "ground_state": {"method": "r²SCAN", "program": "dft", "energy_above_hull_meV_per_atom": 52, "magnetic_order": "none"}, "notes_on_the_results": {"notes": ["With the transitions between bands, the lowest plasmon lies at 13.16 eV, where the mean ε₁ rises through zero and ε₂, with the free electrons' part, is 0.20.", "The mean ε₂ of the transitions between bands is already over 1 at 0.3 eV, the lowest energy that is looked at, so no onset is given. A clear window, in which it stays under 1 just above the plasmon, is looked for only where the plasmon lies under 5 eV.", "The absorption of a small sphere of it in water has no strong, clear peak between 0.5 and 5 eV, but rises to 74 μm² per μm³ by 5 eV. The sphere's plasmon needs ε₁ near −3.5 and a small ε₂."]}, "run_times": {"this_property": ["r²SCAN single point with independent-particle optics (17 atoms, 5×5×5 k-mesh, 289 bands, k·p interpolation between the k-points): 4.3 min on 4 vCPUs (Intel Xeon)."]}}